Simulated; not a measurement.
{"formula": "Sc2ZnIn", "space_group": "P4/mmm", "property": "orbital make-up of the electronic states", "method": {"name": "r²SCAN, with Löwdin's projections of the states", "program": "our DFT code", "known_error": "In our tests on 61 crystals, our DFT code and VASP agreed within 0.05 eV on a centre and 1 point on a share nine times in ten, but another choice of orbitals often changes a share by 10 to 60% of itself, and typically moves a centre by 0.1 eV, or by 0.3 for an early metal's d and 0.7 for a metal's p."}, "notes": ["Our DFT code projects the states on free atoms' orbitals, made orthogonal by Löwdin's method, and our own script averages over energy, so counts and shares are approximate.", "A shell's centre is the mean energy of the middle 80% of its filled states, over all its element's atoms, and its marks are the means around their 10% and 90% points. Its count includes its share of the bonds, so a formally empty shell has one too.", "In our tests against measurement (in arXiv:1505.05245 and arXiv:2007.11150), r²SCAN put the d states of Zn and Cd 1.6 to 3.2 eV too high.", "Energies are from the Fermi level, and states are counted down to −17 eV. A shell may have gaps between its marks, so its centre is a mean and needn't be a level. Weight in a distant band can pull a mark far out, and the centre too.", "Densities of states are of both spins, and are converged to about 5%, except beside narrow peaks and in dips. Those at the Fermi level are averaged over about 0.1 eV, so beside a steep edge they take in its tail.", "The rest of the states lies in shells that aren't named, such as most elements' outer s, or in no orbital, as between the atoms. Most metals' empty p shells aren't projected on, so their neighbours' counts and shares take in part of that weight.", "The d shell of Sc is wide enough to take in part of the neighbours' states, so its weight in the filled states and at the Fermi level can be too high.", "These states are calculated without spin–orbit coupling, which would split In 5p."], "caution": "The crystal's structure or ground state is in some doubt; see the notes after the results.", "structure": {"cell": {"a": 3.413, "c": 6.981}, "sites": [["Sc", "2g", 0, 0, 0.2285], ["Zn", "1c", 0.5, 0.5, 0], ["In", "1d", 0.5, 0.5, 0.5]], "relaxed_in": "r²SCAN", "starting_structure": "a calculated one from the Alexandria database"}, "values": {"filled_shells": {"Sc 3d": {"electrons_per_atom": 2.0, "centre_eV": -1.61, "lower_mark_eV": -4.9, "upper_mark_eV": -0.2}, "Zn 3d": {"electrons_per_atom": 9.9, "centre_eV": -7.35, "lower_mark_eV": -7.5, "upper_mark_eV": -7.2}, "In 5s": {"electrons_per_atom": 1.2, "centre_eV": -6.02, "lower_mark_eV": -8.0, "upper_mark_eV": -3.0}, "In 5p": {"electrons_per_atom": 2.6, "centre_eV": -2.56, "lower_mark_eV": -6.1, "upper_mark_eV": -0.8}}, "states_at_the_fermi_level_per_eV_per_atom": 0.72, "mean_states_per_eV_per_atom_in_ranges_from_the_fermi_level": {"−1.5 to 0 eV": 0.58, "−0.3 to 0 eV": 0.68, "0 to 0.3 eV": 0.64, "0 to 1.5 eV": 1.02}, "shares_at_the_fermi_level_percent": {"Sc 3d": 84, "In 5p": 6, "Zn 3d": 1, "In 5s": 1, "the rest": 9}, "states_at_the_fermi_level_per_eV_per_atom_of_its_element": {"Sc 3d": 1.2, "Zn 3d": 0.022, "In 5s": 0.016, "In 5p": 0.19}}, "ground_state": {"method": "r²SCAN", "program": "our DFT code", "energy_above_hull_meV_per_atom": 4, "magnetic_order": "none"}, "notes_on_the_results": {"notes": ["Within 1.5 eV of the Fermi level the density of states, per eV and atom and averaged over about 0.1 eV, is highest (1.71) at +1.30 eV. Within 1.5 eV of the Fermi level it is lowest (0.39) at +0.50 eV.", "The remaining notes are on the crystal's structure and ground state.", "Learned potentials relaxed some other structures of this formula and put them higher, and DFT didn't calculate them, so one may still be lower."]}, "run_times": {"this_property": ["Our DFT code, r²SCAN single point with density of states (4 atoms, 500 k-points, 3,610-point k-mesh for the density of states): 21 s on 4 vCPUs (AMD EPYC)."]}}